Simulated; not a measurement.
{"formula": "VCr2Si", "space_group": "P4_2/mmc", "property": "altermagnetism and spin splitting", "method": {"name": "r²SCAN", "program": "dft", "known_error": "Its classing of a given order agreed with a second analysis for all 137 antiferromagnets in our tests, so it is as sure as the calculated order and structure."}, "notes": ["The remaining notes are on the crystal's structure and ground state.", "r²SCAN puts the magnetic metals Cr, Fe and Co too low in energy beside many of their compounds, so one that has been made can seem unstable, most of all where that element is among its competing phases."], "caution": "The crystal's structure or ground state is in some doubt; see the notes after the results.", "structure": {"cell": {"a": 4.551, "c": 4.529}, "sites": [["V", "2e", 0, 0, 0.25], ["Cr", "4k", 0.2524, 0.5, 0.5], ["Si", "2c", 0, 0.5, 0]], "relaxed_in": "r²SCAN", "starting_structure": "a calculated one from the Open Quantum Materials Database"}, "values": {"is_altermagnet": false, "largest_spin_moment_within_a_sphere_μB": 0.53}, "ground_state": {"method": "r²SCAN", "program": "dft", "energy_above_hull_meV_per_atom": 35, "magnetic_order": "antiferromagnetic", "kind_of_order_is_decided_in_this_method": false}, "notes_on_the_results": {"notes": ["In the calculated order, spins are opposed in all of the Cr–Cr pairs at 2.25 Å and in all at 2.30 Å. The real crystal's pattern can be another.", "It isn't an altermagnet, since an inversion takes one spin's atoms to the other's, which makes the two spins' bands the same at every k-point. None of the orders that were searched is one.", "The remaining notes are on the crystal's structure and ground state.", "The crystal lies 35 meV per atom above another structure of this formula, one built by analogy with a form of Mn₂VSi, in space group Fm-3m.", "The magnetic order is undecided, since the lowest states are too close to rank with confidence. DFT often gives a metal weak moments that the real one lacks, so this one's may not be real."]}}